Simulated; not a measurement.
{"formula": "Sr3Pt2Cu4", "space_group": "C2/m", "property": "orbital make-up of the electronic states", "method": {"name": "r²SCAN, with Löwdin's projections of the states", "program": "our DFT code", "known_error": "In our tests on 61 crystals, our DFT code and VASP agreed within 0.05 eV on a centre and 1 point on a share nine times in ten, but another choice of orbitals often changes a share by 10 to 60% of itself, and typically moves a centre by 0.1 eV, or by 0.3 for an early metal's d and 0.7 for a metal's p."}, "notes": ["Our DFT code projects the states on free atoms' orbitals, made orthogonal by Löwdin's method, and our own script averages over energy, so counts and shares are approximate.", "A shell's centre is the mean energy of the middle 80% of its filled states, over all its element's atoms, and its marks are the means around their 10% and 90% points. Its count includes its share of the bonds, so a formally empty shell has one too.", "Energies are from the Fermi level, and states are counted down to −12 eV. A shell may have gaps between its marks, so its centre is a mean and needn't be a level. Weight in a distant band can pull a mark far out, and the centre too.", "Densities of states are of both spins, and are converged to about 5%, except beside narrow peaks and in dips. Those at the Fermi level are averaged over about 0.1 eV, so beside a steep edge they take in its tail.", "The empty d shell of Sr is projected on for the shares, and not for the counts.", "The d shell of Sr is wide enough to take in part of the neighbours' states, so its weight at the Fermi level can be too high.", "These states are calculated without spin–orbit coupling, which would split Pt 5d."], "caution": "Some of these results are doubtful; see the notes after them.", "structure": {"cell": {"a": 11.213, "b": 4.272, "c": 8.515, "beta": 101.81}, "sites": [["Sr", "2a", 0, 0, 0], ["Sr", "4i", 0.3297, 0, 0.3376], ["Pt", "4i", 0.3913, 0, 0.7237], ["Cu", "4i", 0.0506, 0, 0.3895], ["Cu", "4i", 0.2768, 0, 0.9457]], "relaxed_in": "r²SCAN", "starting_structure": "a calculated one from the Alexandria database"}, "values": {"filled_shells": {"Pt 5d": {"electrons_per_atom": 9.5, "centre_eV": -2.87, "lower_mark_eV": -4.1, "upper_mark_eV": -1.5}, "Cu 3d": {"electrons_per_atom": 9.8, "centre_eV": -2.75, "lower_mark_eV": -3.7, "upper_mark_eV": -1.7}}, "states_at_the_fermi_level_per_eV_per_atom": 0.32, "mean_states_per_eV_per_atom_in_ranges_from_the_fermi_level": {"−1.5 to 0 eV": 0.37, "−0.3 to 0 eV": 0.35, "0 to 0.3 eV": 0.31, "0 to 1.5 eV": 0.45}, "shares_at_the_fermi_level_percent": {"Sr 4d": 31, "Pt 5d": 15, "Cu 3d": 14, "the rest": 40}, "states_at_the_fermi_level_per_eV_per_atom_of_its_element": {"Sr 4d": 0.3, "Pt 5d": 0.21, "Cu 3d": 0.097}}, "ground_state": {"method": "r²SCAN", "program": "our DFT code", "energy_above_hull_meV_per_atom": 55, "magnetic_order": "none"}, "notes_on_the_results": {"notes": ["Within 1.5 eV of the Fermi level the density of states, per eV and atom and averaged over about 0.1 eV, is highest (0.93) at the lower end of that range. Within 1.5 eV of the Fermi level it is lowest (0.059) at −1.15 eV.", "The rest of the states lies in shells that aren't named, such as most elements' outer s, or in no orbital, as between the atoms. At the Fermi level it is so large that the named shells are a poor description. Most metals' empty p shells aren't projected on, so their neighbours' counts and shares take in part of that weight."]}, "run_times": {"this_property": ["Our DFT code, r²SCAN single point with density of states, 2 runs (9 atoms, 405 k-points, 2,312-point k-mesh for the density of states): 55 to 66 s each on 16 vCPUs (AMD EPYC).", "Of these, the runs added for the analysis of the shells (methods run: r²SCAN) used 18 vCPU-minutes.", "Of these, the runs added for the analysis of the Fermi level (methods run: r²SCAN) used 15 vCPU-minutes.", "A calculation may also rest on runs that weren't added for it."]}}